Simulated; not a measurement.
{"formula": "ZnAl2O4", "space_group": "Fd-3m", "property": "surface energy and band edges", "of": {"face": "(1 0 0)", "termination": "half a plane of Zn, with 2 O at 0.90 Å beneath it as cut"}, "method": {"name": "r²SCAN on a slab, with HSE06 for the band edges that are marked so", "program": "dft", "known_error": "In our tests on ten faces, ionisation energies were on average 0.4 eV off in HSE06 and 0.8 in r²SCAN, and up to 1.1 and 1.7 too low (MgO), and seven faces' affinities 0.3 and 0.4 eV off on average, and up to 0.9 and 1.2; the surface energy is untested."}, "notes": ["The band edges are the crystal's own, and leave out the face's states in the gap.", "The cut leaves half of one plane on each side, and a face that ends in a whole plane can have very different values.", "The cut breaks 12.3 Al–O (1.91 Å) and 6.1 Zn–O (1.95 Å) bonds per nm², for the two new faces together.", "The slab is bare and stoichiometric. A learned potential (PET-OMat) chose its cut and starting positions, from which r²SCAN relaxed it, with its middle held. A reconstruction may have been missed.", "The remaining notes are on the crystal's structure and ground state.", "The gap in r²SCAN is typically 20 to 30% too narrow, by our tests."], "values": {"surface_energy_J_per_m2": 1.71, "ionisation_energy_eV": 6.54, "electron_affinity_eV": 1.77, "ionisation_energy_hse06_eV": 7.33, "electron_affinity_hse06_eV": 1.33, "gap_at_face_eV": 3.62, "filled_surface_states_above_valence_top_eV": 0.44, "empty_surface_states_below_conduction_bottom_eV": 0.71, "tensile_surface_stress_averaged_over_directions_N_per_m": 1.0, "outer_atoms_move_out_from_slab_middle_A": {"Zn": -0.53}}, "structure": {"origin_choice": 2, "cell": {"a": 8.079}, "sites": [["Zn", "8a", 0.125, 0.125, 0.125], ["Al", "16d", 0.5, 0.5, 0.5], ["O", "32e", 0.2641, 0.2641, 0.2641]], "relaxed_in": "r²SCAN", "starting_structure": "a measured one from the Crystallography Open Database", "slab": {"atoms": 140, "thickness_A": 20.2, "surface_cell": {"a": 8.08, "b": 8.08, "gamma": 90.0}}}, "ground_state": {"method": "r²SCAN", "program": "dft", "energy_above_hull_meV_per_atom": 0, "magnetic_order": "none"}, "run_times": {"this_property": ["The learned potential PET-OMat, screening and relaxations of candidate slabs, 4 runs (at most 128 atoms): from 46 s (1 face) to 5.2 min (7 faces) on 16 vCPUs, summing to 16 min.", "r²SCAN relaxation in a fixed cell, 6 runs (cell with vacuum): from 3.5 min (84 atoms, 4 k-points, 6 steps) to 26 min (112 atoms, 4 k-points, 18 steps) on 16 vCPUs, summing to 55 min.", "r²SCAN single point, 13 runs (cell with vacuum): from 15 s (84 atoms, 4 k-points) to 10 min (112 atoms, 60 k-points) on 16 vCPUs, summing to 50 min.", "r²SCAN single point, 7 runs: from 8 s (14 atoms, 108 k-points) to 2.5 min (14 atoms, 1,610 k-points) on 4 vCPUs, summing to 6.0 min.", "r²SCAN single point with band energies, 3 runs (cell with vacuum): from 5.6 min (140 atoms, 15 k-points, bands at 18 k-points) to 11 min (168 atoms, 6 k-points, bands at 17 k-points) on 16 vCPUs, summing to 22 min.", "r²SCAN single point with band energies (14 atoms, 4×4×4 k-mesh, bands at 1 k-point): 3 s on 4 vCPUs (Intel Xeon).", "HSE06 single point, 3 runs: from 10 s (14 atoms, 4×4×4 k-mesh) to 47 min (84 atoms, 6 k-points, cell with vacuum) on 16 vCPUs, summing to 56 min.", "HSE06 single point (112 atoms, 4 k-points, cell with vacuum): 22 min on 32 vCPUs (AMD EPYC).", "Together these used 65 vCPU-hours.", "These runs were for 5 cuts of its faces together."]}}